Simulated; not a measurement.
{"formula": "SrCd2MnF8", "space_group": "I-4", "property": "effective masses", "method": {"name": "r²SCAN+U without spin–orbit coupling or phonons, as the bare bands' conductivity masses, averaged over each edge's carriers at 300 K", "program": "The DFT code and BoltzTraP2 26.3.1"}, "notes": ["A carrier's mass is the harmonic mean over directions.", "The distance to the next band is the least at one k-point, among the states within 0.1 eV of the edge.", "A density-of-states mass is that of one band with both spins which would hold as many carriers.", "The moments are held in their order, which a real crystal may have lost at 300 K. Another order, even of nearly the same energy, can halve or double a heavy mass.", "Values are capped at 50 mₑ. A heavier mass is only rough, and the interpolation's noise can make it far too light.", "These masses can depend strongly on the U, and with the same U two codes differed by a quarter in one of our tests. Real carriers in such a crystal may hop as small polarons, which are left out.", "Coordinates of k are in the reciprocal axes of the conventional cell.", "The remaining notes are on the crystal's structure and ground state.", "In our tests on five chlorides and bromides, the gap in r²SCAN with a U was up to 1.5 eV too narrow. We have tested no fluoride, whose gap may be several eV too narrow.", "r²SCAN+U can choose the wrong magnetic order, or give one to a crystal that really has none."], "caution": "Some of these results are doubtful; see the notes after them.", "structure": {"cell": {"a": 5.472, "c": 10.961}, "sites": [["Sr", "2a", 0, 0, 0], ["Cd", "2b", 0, 0, 0.5], ["Cd", "2c", 0, 0.5, 0.25], ["Mn", "2d", 0, 0.5, 0.75], ["F", "8g", 0.2117, 0.2609, 0.3818], ["F", "8g", 0.2237, 0.7229, 0.8593]], "relaxed_in": "r²SCAN+U (U = 1.7 eV on Mn)", "starting_structure": "a calculated one from the Alexandria database"}, "values": {"electron_mass_mₑ": 0.49, "electron_masses_by_direction_mₑ": {"in the ab plane": 0.5, "along c": 0.48}, "electron_density_of_states_mass_mₑ": 0.31, "effective_density_of_conduction_states_at_300_K_per_cm3": 4.3e+18, "conduction_bottom_at": "Γ", "distance_to_the_next_conduction_band_of_its_spin_eV": 3.94, "distance_to_the_conduction_bottom_of_the_other_spin_eV": 0.19, "hole_mass_mₑ": 31, "hole_masses_by_direction_mₑ": {"in the ab plane": 22, "along c": "over 50"}, "hole_density_of_states_mass_mₑ": 12, "effective_density_of_valence_states_at_300_K_per_cm3": 9.8e+20, "valence_top_at": "zone-boundary point k = (0, 0, 1)", "distance_to_the_next_valence_band_of_its_spin_eV": 0.01, "distance_to_the_valence_top_of_the_other_spin_eV": 1.69}, "ground_state": {"method": "r²SCAN+U", "program": "dft", "energy_above_hull_meV_per_atom": 31, "magnetic_order": "ferromagnetic", "kind_of_order_is_decided_in_this_method": false}, "notes_on_the_results": {"notes": ["Holes, whose edge lies at the zone-boundary point k = (0, 0, 1): 22.4 mₑ in the ab plane and 150 along c, with a harmonic mean of 31.3. Their density-of-states mass, that of one band with both spins which would hold as many carriers as all their valleys do, is 11.5 mₑ. At the edge's own wavevector, the next band of its spin lies 0.10 eV lower. Among the states within 0.1 eV of the edge, that vertical distance falls to about 0.01 eV. The other spin's edge lies about 1.69 eV lower.", "The remaining notes are on the crystal's structure and ground state.", "The magnetic order is undecided, since the lowest states are too close to rank with confidence.", "The gap depends on the order: in r²SCAN+U and on the same k-points, another state, with opposed spins and no net moment, has a gap that is 0.17 eV wider."], "on_the_method": {"known_error": "We have no test on magnets or on bands as narrow as its holes', whose masses depend strongly on the functional and the U, and whose real carriers often hop as small polarons."}}, "run_times": {"this_property": ["r²SCAN+U single point with band energies, 5 runs (12 atoms, 256 k-points, spin-polarised): from 10 s (bands at 67 k-points) to 66 s (bands at 320 k-points) on 16 vCPUs, summing to 2.8 min.", "BoltzTraP2, band interpolation and Boltzmann transport (12 atoms, 5 bands, 251 irreducible k-points): 6 s on 4 vCPUs (Intel Xeon).", "Together these used 44 vCPU-minutes."]}}